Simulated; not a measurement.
{"material": "amorphous Sr₀.₈Ge₀.₂O₁.₂ on 4H-SiC", "family": "amorphous insulators on GaN and silicon carbide", "design": {"channel": "4H-SiC", "host": "Sr", "guest": "Ge", "share": 0.2, "nitrogen": 0}, "what": "one periodic stack of amorphous Sr₀.₈Ge₀.₂O₁.₂ and 4H-SiC(0001), with two interfaces", "formula": "Sr36C120Ge9H24O66Si120", "method": "Quenched from the melt with the learned potential PET-MAD, and partly relaxed in r²SCAN with the channel's inner planes held. The barriers use this stack's line-up, HSE06 edges for the channel, and dielectric-dependent PBE0 edges for the vibrating glass. The channel is two mirrored halves, whose backs are capped with hydrogen and face each other across a gap.", "check_against_measurements": {"summary": "Barriers for holes were compared with 18 photoemission values from three groups, mostly of simple oxides on GaN. A change of insulator within one group's values was 0.63 eV off, against 1.03 eV for predicting no change, but among the metal oxides alone it was hardly better than predicting no change. Barriers for electrons failed the same check (1.6 eV off, no better than no change), and oxynitrides, the interface's own dipole and the other properties are unchecked.", "properties": {"barrier for holes": {"bar": "missed, with an error in a change of 0.63 eV, where 0.5 was allowed and predicting no change gives 1.03", "least_change_taken_as_resolved": "0.65 eV"}}, "failed": {"barrier for electrons": "an error in a change of 1.63 eV, against a bar of 0.50 and 1.60 for predicting no change"}}, "known_limit": "Against 12 measured cases on GaN and SiC, ten of this method's conduction edges were within about 0.8 eV, as often high as low. MgO's was about 3 eV too low, and that of an oxide of Al and Ti 1.5 eV too high. So a change in the barrier for electrons between insulators was no better than predicting none.", "caveats": ["By our own rule, a cell is partly crystallised if its cations' strongest Bragg peak is over half a perfect crystal's. Glassy ones have 0.15 to 0.4 of it, and some lie between.", "The hybrid's gaps of these glasses can miss those of real films by about 2 eV either way. Silica's is 9.9 eV against a measured 8.9 (Afanas'ev and Stesmans, 2000), and MgO's barriers on GaN are 2.3 eV for holes and 0.1 for electrons, against a measured 1.2 and 2.8 (Supardan and colleagues, 2019)."], "quench_ps": 13.8, "partly_crystallised": false, "strongest_bragg_peak_of_the_cations": 0.247, "barriers_ev": {"electrons": -0.271, "holes": 1.879}, "r2scan_gap_at_one_k_point_ev": 0.431, "largest_force_left_ev_angstrom": 0.149, "structure_from_learned_potential": {"lattice_angstrom": [[9.228, 5.328, 0.0], [-9.228, 5.328, 0.0], [0.0, 0.0, 52.158]], "sites_fractional": [["Si", 0.9995, 0.4975, 0.5262], ["Si", 0.1699, 0.835, 0.5266], ["Si", 0.9992, 0.9976, 0.5181], ["Si", 0.1636, 0.3316, 0.5265], ["Si", 0.3349, 0.6712, 0.5277], ["Si", 0.3339, 0.1657, 0.5241], ["Si", 0.4977, 0.5015, 0.5247], ["Si", 0.668, 0.8315, 0.5277], ["Si", 0.5005, 0.0048, 0.5275], ["Si", 0.6674, 0.3349, 0.5238], ["Si", 0.8283, 0.6624, 0.5272], ["Si", 0.8354, 0.1672, 0.5267], ["C", 0.1671, 0.6675, 0.5141], ["C", 0.3339, 0.0008, 0.5133], ["C", 0.1673, 0.166, 0.5131], ["C", 0.3311, 0.5005, 0.5142], ["C", 0.5034, 0.8373, 0.5149], ["C", 0.4984, 0.334, 0.5127], ["C", 0.6655, 0.6662, 0.5138], ["C", 0.8323, 0.9986, 0.5136], ["C", 0.6682, 0.1676, 0.5139], ["C", 0.8336, 0.501, 0.5133], ["C", 0.9983, 0.8295, 0.514], ["C", 0.9997, 0.3315, 0.5133], ["Si", 0.1673, 0.6668, 0.4779], ["Si", 0.334, 0.9997, 0.4773], ["Si", 0.1673, 0.1673, 0.4763], ["Si", 0.3326, 0.5009, 0.4777], ["Si", 0.5003, 0.8338, 0.4782], ["Si", 0.5, 0.3336, 0.4767], ["Si", 0.666, 0.6664, 0.4775], ["Si", 0.8319, 0.9997, 0.4767], ["Si", 0.6671, 0.1667, 0.4775], ["Si", 0.8335, 0.5002, 0.4773], ["Si", 0.9995, 0.8314, 0.4768], ["Si", 0.9999, 0.3336, 0.4775], ["C", 0.1667, 0.5, 0.4652], ["C", 0.3333, 0.8333, 0.4652], ["C", 0.1667, 1.0, 0.4652], ["C", 0.3333, 0.3333, 0.4652], ["C", 0.5, 0.6667, 0.4652], ["C", 0.5, 0.1667, 0.4652], ["C", 0.6667, 0.5, 0.4652], ["C", 0.8333, 0.8333, 0.4652], ["C", 0.6667, 1.0, 0.4652], ["C", 0.8333, 0.3333, 0.4652], ["C", 0.0, 0.6667, 0.4652], ["C", 0.0, 0.1667, 0.4652], ["Si", 0.1667, 0.5, 0.4289], ["Si", 0.3333, 0.8333, 0.4289], ["Si", 0.1667, 1.0, 0.4289], ["Si", 0.3333, 0.3333, 0.4289], ["Si", 0.5, 0.6667, 0.4289], ["Si", 0.5, 0.1667, 0.4289], ["Si", 0.6667, 0.5, 0.4289], ["Si", 0.8333, 0.8333, 0.4289], ["Si", 0.6667, 1.0, 0.4289], ["Si", 0.8333, 0.3333, 0.4289], ["Si", 0.0, 0.6667, 0.4289], ["Si", 0.0, 0.1667, 0.4289], ["C", 0.1667, 0.6667, 0.4168], ["C", 0.3333, 0.0, 0.4168], ["C", 0.1667, 0.1667, 0.4168], ["C", 0.3333, 0.5, 0.4168], ["C", 0.5, 0.8333, 0.4168], ["C", 0.5, 0.3333, 0.4168], ["C", 0.6667, 0.6667, 0.4168], ["C", 0.8333, 0.0, 0.4168], ["C", 0.6667, 0.1667, 0.4168], ["C", 0.8333, 0.5, 0.4168], ["C", 0.0, 0.8333, 0.4168], ["C", 0.0, 0.3333, 0.4168], ["Si", 0.1667, 0.6667, 0.3806], ["Si", 0.3333, 0.0, 0.3806], ["Si", 0.1667, 0.1667, 0.3806], ["Si", 0.3333, 0.5, 0.3806], ["Si", 0.5, 0.8333, 0.3806], ["Si", 0.5, 0.3333, 0.3806], ["Si", 0.6667, 0.6667, 0.3806], ["Si", 0.8333, 0.0, 0.3806], ["Si", 0.6667, 0.1667, 0.3806], ["Si", 0.8333, 0.5, 0.3806], ["Si", 0.0, 0.8333, 0.3806], ["Si", 0.0, 0.3333, 0.3806], ["C", 1.0, 0.5, 0.3686], ["C", 0.1667, 0.8333, 0.3686], ["C", 0.0, 0.0, 0.3686], ["C", 0.1667, 0.3333, 0.3686], ["C", 0.3333, 0.6667, 0.3686], ["C", 0.3333, 0.1667, 0.3686], ["C", 0.5, 0.5, 0.3686], ["C", 0.6667, 0.8333, 0.3686], ["C", 0.5, 1.0, 0.3686], ["C", 0.6667, 0.3333, 0.3686], ["C", 0.8333, 0.6667, 0.3686], ["C", 0.8333, 0.1667, 0.3686], ["Si", 1.0, 0.5, 0.3323], ["Si", 0.1667, 0.8333, 0.3323], ["Si", 0.0, 0.0, 0.3323], ["Si", 0.1667, 0.3333, 0.3323], ["Si", 0.3333, 0.6667, 0.3323], ["Si", 0.3333, 0.1667, 0.3323], ["Si", 0.5, 0.5, 0.3323], ["Si", 0.6667, 0.8333, 0.3323], ["Si", 0.5, 1.0, 0.3323], ["Si", 0.6667, 0.3333, 0.3323], ["Si", 0.8333, 0.6667, 0.3323], ["Si", 0.8333, 0.1667, 0.3323], ["C", 0.1667, 0.6667, 0.3202], ["C", 0.3333, 0.0, 0.3202], ["C", 0.1667, 0.1667, 0.3202], ["C", 0.3333, 0.5, 0.3202], ["C", 0.5, 0.8333, 0.3202], ["C", 0.5, 0.3333, 0.3202], ["C", 0.6667, 0.6667, 0.3202], ["C", 0.8333, 0.0, 0.3202], ["C", 0.6667, 0.1667, 0.3202], ["C", 0.8333, 0.5, 0.3202], ["C", 0.0, 0.8333, 0.3202], ["C", 0.0, 0.3333, 0.3202], ["H", 0.1667, 0.6667, 0.2997], ["H", 0.3333, 0.0, 0.2997], ["H", 0.1667, 0.1667, 0.2997], ["H", 0.3333, 0.5, 0.2997], ["H", 0.5, 0.8333, 0.2997], ["H", 0.5, 0.3333, 0.2997], ["H", 0.6667, 0.6667, 0.2997], ["H", 0.8333, 0.0, 0.2997], ["H", 0.6667, 0.1667, 0.2997], ["H", 0.8333, 0.5, 0.2997], ["H", 0.0, 0.8333, 0.2997], ["H", 0.0, 0.3333, 0.2997], ["Si", 0.0087, 0.5015, 0.9992], ["Si", 0.1707, 0.8359, 0.002], ["Si", 0.9946, 0.992, 0.9993], ["Si", 0.1677, 0.3324, 0.9985], ["Si", 0.3362, 0.6778, 0.0006], ["Si", 0.3288, 0.1649, 0.9979], ["Si", 0.503, 0.5044, 0.9963], ["Si", 0.6664, 0.8392, 0.9989], ["Si", 0.5029, 0.0058, 0.0016], ["Si", 0.6701, 0.3337, 0.9973], ["Si", 0.8391, 0.6618, 0.9974], ["Si", 0.8406, 0.1695, 0.9976], ["C", 0.1687, 0.6693, 0.0136], ["C", 0.3355, 0.0049, 0.0134], ["C", 0.1641, 0.1641, 0.0117], ["C", 0.336, 0.5054, 0.0105], ["C", 0.502, 0.8382, 0.0134], ["C", 0.5003, 0.3347, 0.0101], ["C", 0.6708, 0.6691, 0.0102], ["C", 0.8339, 0.0016, 0.0122], ["C", 0.672, 0.1697, 0.0115], ["C", 0.8364, 0.4975, 0.0115], ["C", 0.0011, 0.83, 0.0122], ["C", 0.0035, 0.3337, 0.0121], ["Si", 0.1667, 0.6669, 0.0487], ["Si", 0.3334, 0.0011, 0.0486], ["Si", 0.1661, 0.1663, 0.0474], ["Si", 0.3341, 0.5009, 0.0471], ["Si", 0.5007, 0.834, 0.0485], ["Si", 0.5001, 0.3339, 0.0467], ["Si", 0.6674, 0.6666, 0.0467], ["Si", 0.8335, 0.0007, 0.0476], ["Si", 0.6684, 0.1678, 0.0475], ["Si", 0.8334, 0.4992, 0.0473], ["Si", 0.9998, 0.8323, 0.048], ["Si", 0.0002, 0.3328, 0.0476], ["C", 0.1667, 0.5, 0.0602], ["C", 0.3333, 0.8333, 0.0602], ["C", 0.1667, 1.0, 0.0602], ["C", 0.3333, 0.3333, 0.0602], ["C", 0.5, 0.6667, 0.0602], ["C", 0.5, 0.1667, 0.0602], ["C", 0.6667, 0.5, 0.0602], ["C", 0.8333, 0.8333, 0.0602], ["C", 0.6667, 1.0, 0.0602], ["C", 0.8333, 0.3333, 0.0602], ["C", 0.0, 0.6667, 0.0602], ["C", 0.0, 0.1667, 0.0602], ["Si", 0.1667, 0.5, 0.0965], ["Si", 0.3333, 0.8333, 0.0965], ["Si", 0.1667, 1.0, 0.0965], ["Si", 0.3333, 0.3333, 0.0965], ["Si", 0.5, 0.6667, 0.0965], ["Si", 0.5, 0.1667, 0.0965], ["Si", 0.6667, 0.5, 0.0965], ["Si", 0.8333, 0.8333, 0.0965], ["Si", 0.6667, 1.0, 0.0965], ["Si", 0.8333, 0.3333, 0.0965], ["Si", 0.0, 0.6667, 0.0965], ["Si", 0.0, 0.1667, 0.0965], ["C", 0.1667, 0.6667, 0.1086], ["C", 0.3333, 0.0, 0.1086], ["C", 0.1667, 0.1667, 0.1086], ["C", 0.3333, 0.5, 0.1086], ["C", 0.5, 0.8333, 0.1086], ["C", 0.5, 0.3333, 0.1086], ["C", 0.6667, 0.6667, 0.1086], ["C", 0.8333, 0.0, 0.1086], ["C", 0.6667, 0.1667, 0.1086], ["C", 0.8333, 0.5, 0.1086], ["C", 0.0, 0.8333, 0.1086], ["C", 0.0, 0.3333, 0.1086], ["Si", 0.1667, 0.6667, 0.1448], ["Si", 0.3333, 0.0, 0.1448], ["Si", 0.1667, 0.1667, 0.1448], ["Si", 0.3333, 0.5, 0.1448], ["Si", 0.5, 0.8333, 0.1448], ["Si", 0.5, 0.3333, 0.1448], ["Si", 0.6667, 0.6667, 0.1448], ["Si", 0.8333, 0.0, 0.1448], ["Si", 0.6667, 0.1667, 0.1448], ["Si", 0.8333, 0.5, 0.1448], ["Si", 0.0, 0.8333, 0.1448], ["Si", 0.0, 0.3333, 0.1448], ["C", 1.0, 0.5, 0.1568], ["C", 0.1667, 0.8333, 0.1568], ["C", 0.0, 0.0, 0.1568], ["C", 0.1667, 0.3333, 0.1568], ["C", 0.3333, 0.6667, 0.1568], ["C", 0.3333, 0.1667, 0.1568], ["C", 0.5, 0.5, 0.1568], ["C", 0.6667, 0.8333, 0.1568], ["C", 0.5, 1.0, 0.1568], ["C", 0.6667, 0.3333, 0.1568], ["C", 0.8333, 0.6667, 0.1568], ["C", 0.8333, 0.1667, 0.1568], ["Si", 1.0, 0.5, 0.1931], ["Si", 0.1667, 0.8333, 0.1931], ["Si", 0.0, 0.0, 0.1931], ["Si", 0.1667, 0.3333, 0.1931], ["Si", 0.3333, 0.6667, 0.1931], ["Si", 0.3333, 0.1667, 0.1931], ["Si", 0.5, 0.5, 0.1931], ["Si", 0.6667, 0.8333, 0.1931], ["Si", 0.5, 1.0, 0.1931], ["Si", 0.6667, 0.3333, 0.1931], ["Si", 0.8333, 0.6667, 0.1931], ["Si", 0.8333, 0.1667, 0.1931], ["C", 0.1667, 0.6667, 0.2052], ["C", 0.3333, 0.0, 0.2052], ["C", 0.1667, 0.1667, 0.2052], ["C", 0.3333, 0.5, 0.2052], ["C", 0.5, 0.8333, 0.2052], ["C", 0.5, 0.3333, 0.2052], ["C", 0.6667, 0.6667, 0.2052], ["C", 0.8333, 0.0, 0.2052], ["C", 0.6667, 0.1667, 0.2052], ["C", 0.8333, 0.5, 0.2052], ["C", 0.0, 0.8333, 0.2052], ["C", 0.0, 0.3333, 0.2052], ["H", 0.1667, 0.6667, 0.2257], ["H", 0.3333, 0.0, 0.2257], ["H", 0.1667, 0.1667, 0.2257], ["H", 0.3333, 0.5, 0.2257], ["H", 0.5, 0.8333, 0.2257], ["H", 0.5, 0.3333, 0.2257], ["H", 0.6667, 0.6667, 0.2257], ["H", 0.8333, 0.0, 0.2257], ["H", 0.6667, 0.1667, 0.2257], ["H", 0.8333, 0.5, 0.2257], ["H", 0.0, 0.8333, 0.2257], ["H", 0.0, 0.3333, 0.2257], ["Sr", 0.49, 0.3106, 0.9383], ["Sr", 0.4477, 0.9908, 0.832], ["O", 0.6514, 0.338, 0.5556], ["O", 0.991, 0.4861, 0.5568], ["Sr", 0.8847, 0.4665, 0.937], ["O", 0.4977, 0.4899, 0.5572], ["O", 0.2697, 0.4303, 0.73], ["O", 0.2363, 0.7408, 0.8081], ["Sr", 0.6578, 0.0308, 0.938], ["Sr", 0.6682, 0.6575, 0.5933], ["Sr", 0.1224, 0.5135, 0.7061], ["O", 0.2248, 0.836, 0.8566], ["Sr", 0.6927, 0.2214, 0.7595], ["Ge", 0.869, 0.8535, 0.743], ["Sr", 0.0, 0.6033, 0.784], ["O", 0.6369, 0.246, 0.8492], ["O", 0.1472, 0.8017, 0.6385], ["O", 0.6512, 0.5297, 0.9069], ["Sr", 0.5345, 0.8715, 0.5862], ["O", 0.9576, 0.5757, 0.8343], ["O", 0.4486, 0.6644, 0.6167], ["O", 0.6501, 0.8509, 0.9688], ["O", 0.3248, 0.763, 0.6999], ["O", 0.3385, 0.3977, 0.901], ["Sr", 0.3538, 0.7745, 0.6519], ["O", 0.5084, 0.7043, 0.9063], ["O", 0.5828, 0.3327, 0.7356], ["O", 0.5369, 0.7147, 0.7789], ["Sr", 0.7371, 0.7436, 0.941], ["O", 0.4805, 0.0034, 0.9706], ["Sr", 0.2832, 0.5293, 0.9412], ["O", 0.8239, 0.9618, 0.7648], ["Sr", 0.303, 0.5563, 0.8057], ["Sr", 0.207, 0.4862, 0.589], ["O", 0.9273, 0.6236, 0.689], ["O", 0.7106, 0.7397, 0.7243], ["O", 0.4942, 0.0205, 0.5582], ["O", 0.5011, 0.509, 0.9652], ["O", 0.3078, 0.8882, 0.9292], ["Sr", 0.4821, 0.2307, 0.6486], ["O", 0.4996, 0.0256, 0.623], ["Sr", 0.8532, 0.2989, 0.8193], ["Ge", 0.6621, 0.0739, 0.641], ["Ge", 0.6922, 0.1722, 0.8748], ["O", 0.1446, 0.456, 0.6634], ["O", 0.0492, 0.9263, 0.6028], ["O", 0.6487, 0.0264, 0.799], ["Sr", 0.0021, 0.1092, 0.5854], ["O", 0.371, 0.0944, 0.6867], ["O", 0.3423, 0.6783, 0.5584], ["Sr", 0.0024, 0.1905, 0.6508], ["Sr", 0.3534, 0.4587, 0.6442], ["O", 0.3129, 0.1455, 0.9673], ["O", 0.7238, 0.2489, 0.6551], ["Sr", 0.7488, 0.3874, 0.7011], ["O", 0.1719, 0.8496, 0.5571], ["O", 0.0665, 0.397, 0.789], ["O", 0.1729, 0.2652, 0.6186], ["Sr", 0.459, 0.6856, 0.7313], ["Sr", 0.5159, 0.002, 0.7045], ["Ge", 0.2927, 0.8671, 0.9617], ["Sr", 0.7905, 0.2874, 0.5876], ["O", 0.1067, 0.5205, 0.9094], ["O", 0.5649, 0.945, 0.7475], ["O", 0.7071, 0.2558, 0.9043], ["O", 0.8497, 0.1724, 0.9668], ["O", 0.2102, 0.5601, 0.8488], ["Sr", 0.3834, 0.2988, 0.7109], ["Sr", 0.3065, 0.7595, 0.8936], ["O", 0.5163, 0.3351, 0.6019], ["O", 0.5749, 0.5999, 0.8612], ["O", 0.9872, 0.9375, 0.6595], ["O", 0.8234, 0.6593, 0.558], ["Sr", 0.6531, 0.5305, 0.7659], ["Sr", 0.1055, 0.3678, 0.8797], ["O", 0.8503, 0.6485, 0.967], ["O", 0.8908, 0.3163, 0.7272], ["O", 0.0427, 0.5144, 0.9694], ["Ge", 0.6398, 0.9062, 0.7749], ["O", 0.8353, 0.1521, 0.5573], ["Sr", 0.7504, 0.6975, 0.6776], ["O", 0.6837, 0.8298, 0.5585], ["Ge", 0.4975, 0.335, 0.5693], ["O", 0.8424, 0.6787, 0.6286], ["O", 0.1718, 0.3264, 0.9679], ["O", 0.9935, 0.465, 0.608], ["Ge", 0.5078, 0.5504, 0.8931], ["O", 0.8966, 0.7305, 0.7612], ["Sr", 0.0416, 0.2451, 0.7516], ["Sr", 0.0046, 0.6677, 0.5854], ["O", 0.757, 0.4116, 0.7884], ["O", 0.0204, 0.9832, 0.7261], ["Sr", 0.7335, 0.496, 0.8631], ["O", 0.8317, 0.973, 0.9142], ["O", 0.5587, 0.9839, 0.8735], ["O", 0.6731, 0.3279, 0.9665], ["O", 0.7916, 0.0844, 0.6185], ["Ge", 0.1467, 0.6782, 0.8386], ["Sr", 0.0426, 0.1275, 0.9403], ["Sr", 0.1278, 0.8823, 0.694], ["O", 0.3367, 0.7172, 0.97], ["Ge", 0.0079, 0.8458, 0.6333], ["O", 0.3414, 0.182, 0.5564], ["Sr", 0.7161, 0.8834, 0.8765], ["Sr", 0.3059, 0.0092, 0.591], ["O", 0.971, 0.9568, 0.9694], ["Sr", 0.9596, 0.5208, 0.6482], ["O", 0.1583, 0.3092, 0.5568], ["O", 0.8567, 0.1891, 0.8627], ["O", 0.6124, 0.9464, 0.6655], ["O", 0.535, 0.4449, 0.6734]]}, "structure_after_r2scan": {"lattice_angstrom": [[9.228, 5.328, 0.0], [-9.228, 5.328, 0.0], [0.0, 0.0, 52.158]], "sites_fractional": [["Si", 0.9986, 0.4972, 0.5263], ["Si", 0.1686, 0.834, 0.5264], ["Si", 0.9981, 0.997, 0.5179], ["Si", 0.1622, 0.3307, 0.5263], ["Si", 0.3331, 0.6695, 0.5274], ["Si", 0.332, 0.1645, 0.5236], ["Si", 0.4964, 0.5006, 0.5245], ["Si", 0.6669, 0.8311, 0.5274], ["Si", 0.4996, 0.0044, 0.5273], ["Si", 0.6661, 0.3346, 0.5237], ["Si", 0.8269, 0.662, 0.5269], ["Si", 0.8346, 0.1674, 0.5264], ["C", 0.1658, 0.6667, 0.5141], ["C", 0.3328, 0.9998, 0.5133], ["C", 0.1659, 0.1653, 0.5129], ["C", 0.3301, 0.4995, 0.5141], ["C", 0.5019, 0.8365, 0.515], ["C", 0.4975, 0.3335, 0.5127], ["C", 0.6642, 0.6656, 0.5137], ["C", 0.8313, 0.9984, 0.5135], ["C", 0.6672, 0.1676, 0.5139], ["C", 0.8327, 0.5005, 0.5134], ["C", 0.9974, 0.829, 0.514], ["C", 0.9989, 0.3318, 0.5133], ["Si", 0.1671, 0.6667, 0.4779], ["Si", 0.3338, 0.9993, 0.4773], ["Si", 0.1669, 0.167, 0.4762], ["Si", 0.3323, 0.5007, 0.4777], ["Si", 0.5001, 0.8337, 0.4783], ["Si", 0.4999, 0.3334, 0.4767], ["Si", 0.6656, 0.6662, 0.4775], ["Si", 0.832, 0.9996, 0.4766], ["Si", 0.6671, 0.1669, 0.4776], ["Si", 0.8333, 0.5, 0.4774], ["Si", 0.9993, 0.8313, 0.4768], ["Si", 0.9998, 0.3337, 0.4775], ["C", 0.1667, 0.5, 0.4652], ["C", 0.3333, 0.8333, 0.4652], ["C", 0.1667, 1.0, 0.4652], ["C", 0.3333, 0.3333, 0.4652], ["C", 0.5, 0.6667, 0.4652], ["C", 0.5, 0.1667, 0.4652], ["C", 0.6667, 0.5, 0.4652], ["C", 0.8333, 0.8333, 0.4652], ["C", 0.6667, 1.0, 0.4652], ["C", 0.8333, 0.3333, 0.4652], ["C", 0.0, 0.6667, 0.4652], ["C", 0.0, 0.1667, 0.4652], ["Si", 0.1667, 0.5, 0.4289], ["Si", 0.3333, 0.8333, 0.4289], ["Si", 0.1667, 1.0, 0.4289], ["Si", 0.3333, 0.3333, 0.4289], ["Si", 0.5, 0.6667, 0.4289], ["Si", 0.5, 0.1667, 0.4289], ["Si", 0.6667, 0.5, 0.4289], ["Si", 0.8333, 0.8333, 0.4289], ["Si", 0.6667, 1.0, 0.4289], ["Si", 0.8333, 0.3333, 0.4289], ["Si", 0.0, 0.6667, 0.4289], ["Si", 0.0, 0.1667, 0.4289], ["C", 0.1667, 0.6667, 0.4168], ["C", 0.3333, 0.0, 0.4168], ["C", 0.1667, 0.1667, 0.4168], ["C", 0.3333, 0.5, 0.4168], ["C", 0.5, 0.8333, 0.4168], ["C", 0.5, 0.3333, 0.4168], ["C", 0.6667, 0.6667, 0.4168], ["C", 0.8333, 0.0, 0.4168], ["C", 0.6667, 0.1667, 0.4168], ["C", 0.8333, 0.5, 0.4168], ["C", 0.0, 0.8333, 0.4168], ["C", 0.0, 0.3333, 0.4168], ["Si", 0.1667, 0.6667, 0.3806], ["Si", 0.3333, 0.0, 0.3806], ["Si", 0.1667, 0.1667, 0.3806], ["Si", 0.3333, 0.5, 0.3806], ["Si", 0.5, 0.8333, 0.3806], ["Si", 0.5, 0.3333, 0.3806], ["Si", 0.6667, 0.6667, 0.3806], ["Si", 0.8333, 0.0, 0.3806], ["Si", 0.6667, 0.1667, 0.3806], ["Si", 0.8333, 0.5, 0.3806], ["Si", 0.0, 0.8333, 0.3806], ["Si", 0.0, 0.3333, 0.3806], ["C", 1.0, 0.5, 0.3686], ["C", 0.1667, 0.8333, 0.3686], ["C", 0.0, 0.0, 0.3686], ["C", 0.1667, 0.3333, 0.3686], ["C", 0.3333, 0.6667, 0.3686], ["C", 0.3333, 0.1667, 0.3686], ["C", 0.5, 0.5, 0.3686], ["C", 0.6667, 0.8333, 0.3686], ["C", 0.5, 1.0, 0.3686], ["C", 0.6667, 0.3333, 0.3686], ["C", 0.8333, 0.6667, 0.3686], ["C", 0.8333, 0.1667, 0.3686], ["Si", 1.0, 0.5, 0.3323], ["Si", 0.1667, 0.8333, 0.3323], ["Si", 0.0, 0.0, 0.3323], ["Si", 0.1667, 0.3333, 0.3323], ["Si", 0.3333, 0.6667, 0.3323], ["Si", 0.3333, 0.1667, 0.3323], ["Si", 0.5, 0.5, 0.3323], ["Si", 0.6667, 0.8333, 0.3323], ["Si", 0.5, 1.0, 0.3323], ["Si", 0.6667, 0.3333, 0.3323], ["Si", 0.8333, 0.6667, 0.3323], ["Si", 0.8333, 0.1667, 0.3323], ["C", 0.1667, 0.6667, 0.3202], ["C", 0.3333, 0.0, 0.3202], ["C", 0.1667, 0.1667, 0.3202], ["C", 0.3333, 0.5, 0.3202], ["C", 0.5, 0.8333, 0.3202], ["C", 0.5, 0.3333, 0.3202], ["C", 0.6667, 0.6667, 0.3202], ["C", 0.8333, 0.0, 0.3202], ["C", 0.6667, 0.1667, 0.3202], ["C", 0.8333, 0.5, 0.3202], ["C", 0.0, 0.8333, 0.3202], ["C", 0.0, 0.3333, 0.3202], ["H", 0.1667, 0.6667, 0.2997], ["H", 0.3333, 0.0, 0.2997], ["H", 0.1667, 0.1667, 0.2997], ["H", 0.3333, 0.5, 0.2997], ["H", 0.5, 0.8333, 0.2997], ["H", 0.5, 0.3333, 0.2997], ["H", 0.6667, 0.6667, 0.2997], ["H", 0.8333, 0.0, 0.2997], ["H", 0.6667, 0.1667, 0.2997], ["H", 0.8333, 0.5, 0.2997], ["H", 0.0, 0.8333, 0.2997], ["H", 0.0, 0.3333, 0.2997], ["Si", 0.0101, 0.5034, 0.9988], ["Si", 0.1712, 0.8356, 0.0015], ["Si", 0.9964, 0.9942, 0.9989], ["Si", 0.1693, 0.3332, 0.9984], ["Si", 0.3365, 0.6752, 0.0008], ["Si", 0.3304, 0.1646, 0.9982], ["Si", 0.5028, 0.5036, 0.9964], ["Si", 0.6664, 0.8388, 0.9987], ["Si", 0.5017, 0.0044, 0.0016], ["Si", 0.6696, 0.3341, 0.9973], ["Si", 0.8404, 0.6642, 0.9972], ["Si", 0.838, 0.1691, 0.9972], ["C", 0.1677, 0.6674, 0.0134], ["C", 0.3338, 0.0026, 0.0136], ["C", 0.1621, 0.1627, 0.0118], ["C", 0.3345, 0.5025, 0.0106], ["C", 0.501, 0.8359, 0.0134], ["C", 0.4988, 0.333, 0.0103], ["C", 0.6695, 0.6666, 0.0102], ["C", 0.8321, 0.0002, 0.0119], ["C", 0.6698, 0.168, 0.0115], ["C", 0.8351, 0.4951, 0.0114], ["C", 0.0005, 0.8291, 0.0119], ["C", 0.0004, 0.3309, 0.0118], ["Si", 0.1669, 0.6671, 0.0487], ["Si", 0.3336, 0.0011, 0.0488], ["Si", 0.1664, 0.1665, 0.0478], ["Si", 0.3343, 0.5008, 0.0474], ["Si", 0.5009, 0.8342, 0.0487], ["Si", 0.5004, 0.334, 0.0471], ["Si", 0.6677, 0.667, 0.047], ["Si", 0.8338, 0.0011, 0.0478], ["Si", 0.6684, 0.1679, 0.0478], ["Si", 0.8339, 0.4998, 0.0476], ["Si", 0.0004, 0.833, 0.048], ["Si", 0.0003, 0.3332, 0.0478], ["C", 0.1667, 0.5, 0.0602], ["C", 0.3333, 0.8333, 0.0602], ["C", 0.1667, 1.0, 0.0602], ["C", 0.3333, 0.3333, 0.0602], ["C", 0.5, 0.6667, 0.0602], ["C", 0.5, 0.1667, 0.0602], ["C", 0.6667, 0.5, 0.0602], ["C", 0.8333, 0.8333, 0.0602], ["C", 0.6667, 1.0, 0.0602], ["C", 0.8333, 0.3333, 0.0602], ["C", 0.0, 0.6667, 0.0602], ["C", 0.0, 0.1667, 0.0602], ["Si", 0.1667, 0.5, 0.0965], ["Si", 0.3333, 0.8333, 0.0965], ["Si", 0.1667, 1.0, 0.0965], ["Si", 0.3333, 0.3333, 0.0965], ["Si", 0.5, 0.6667, 0.0965], ["Si", 0.5, 0.1667, 0.0965], ["Si", 0.6667, 0.5, 0.0965], ["Si", 0.8333, 0.8333, 0.0965], ["Si", 0.6667, 1.0, 0.0965], ["Si", 0.8333, 0.3333, 0.0965], ["Si", 0.0, 0.6667, 0.0965], ["Si", 0.0, 0.1667, 0.0965], ["C", 0.1667, 0.6667, 0.1086], ["C", 0.3333, 0.0, 0.1086], ["C", 0.1667, 0.1667, 0.1086], ["C", 0.3333, 0.5, 0.1086], ["C", 0.5, 0.8333, 0.1086], ["C", 0.5, 0.3333, 0.1086], ["C", 0.6667, 0.6667, 0.1086], ["C", 0.8333, 0.0, 0.1086], ["C", 0.6667, 0.1667, 0.1086], ["C", 0.8333, 0.5, 0.1086], ["C", 0.0, 0.8333, 0.1086], ["C", 0.0, 0.3333, 0.1086], ["Si", 0.1667, 0.6667, 0.1448], ["Si", 0.3333, 0.0, 0.1448], ["Si", 0.1667, 0.1667, 0.1448], ["Si", 0.3333, 0.5, 0.1448], ["Si", 0.5, 0.8333, 0.1448], ["Si", 0.5, 0.3333, 0.1448], ["Si", 0.6667, 0.6667, 0.1448], ["Si", 0.8333, 0.0, 0.1448], ["Si", 0.6667, 0.1667, 0.1448], ["Si", 0.8333, 0.5, 0.1448], ["Si", 0.0, 0.8333, 0.1448], ["Si", 0.0, 0.3333, 0.1448], ["C", 1.0, 0.5, 0.1568], ["C", 0.1667, 0.8333, 0.1568], ["C", 0.0, 0.0, 0.1568], ["C", 0.1667, 0.3333, 0.1568], ["C", 0.3333, 0.6667, 0.1568], ["C", 0.3333, 0.1667, 0.1568], ["C", 0.5, 0.5, 0.1568], ["C", 0.6667, 0.8333, 0.1568], ["C", 0.5, 1.0, 0.1568], ["C", 0.6667, 0.3333, 0.1568], ["C", 0.8333, 0.6667, 0.1568], ["C", 0.8333, 0.1667, 0.1568], ["Si", 1.0, 0.5, 0.1931], ["Si", 0.1667, 0.8333, 0.1931], ["Si", 0.0, 0.0, 0.1931], ["Si", 0.1667, 0.3333, 0.1931], ["Si", 0.3333, 0.6667, 0.1931], ["Si", 0.3333, 0.1667, 0.1931], ["Si", 0.5, 0.5, 0.1931], ["Si", 0.6667, 0.8333, 0.1931], ["Si", 0.5, 1.0, 0.1931], ["Si", 0.6667, 0.3333, 0.1931], ["Si", 0.8333, 0.6667, 0.1931], ["Si", 0.8333, 0.1667, 0.1931], ["C", 0.1667, 0.6667, 0.2052], ["C", 0.3333, 0.0, 0.2052], ["C", 0.1667, 0.1667, 0.2052], ["C", 0.3333, 0.5, 0.2052], ["C", 0.5, 0.8333, 0.2052], ["C", 0.5, 0.3333, 0.2052], ["C", 0.6667, 0.6667, 0.2052], ["C", 0.8333, 0.0, 0.2052], ["C", 0.6667, 0.1667, 0.2052], ["C", 0.8333, 0.5, 0.2052], ["C", 0.0, 0.8333, 0.2052], ["C", 0.0, 0.3333, 0.2052], ["H", 0.1667, 0.6667, 0.2257], ["H", 0.3333, 0.0, 0.2257], ["H", 0.1667, 0.1667, 0.2257], ["H", 0.3333, 0.5, 0.2257], ["H", 0.5, 0.8333, 0.2257], ["H", 0.5, 0.3333, 0.2257], ["H", 0.6667, 0.6667, 0.2257], ["H", 0.8333, 0.0, 0.2257], ["H", 0.6667, 0.1667, 0.2257], ["H", 0.8333, 0.5, 0.2257], ["H", 0.0, 0.8333, 0.2257], ["H", 0.0, 0.3333, 0.2257], ["Sr", 0.4807, 0.3047, 0.9385], ["Sr", 0.4323, 0.9786, 0.8315], ["O", 0.6485, 0.3381, 0.5557], ["O", 0.9909, 0.4863, 0.557], ["Sr", 0.8762, 0.4533, 0.9364], ["O", 0.4947, 0.4876, 0.5571], ["O", 0.2297, 0.4354, 0.7294], ["O", 0.2052, 0.7317, 0.806], ["Sr", 0.6381, 0.0133, 0.9365], ["Sr", 0.6577, 0.6547, 0.5918], ["Sr", 0.0911, 0.5251, 0.7052], ["O", 0.2088, 0.8232, 0.8559], ["Sr", 0.6379, 0.2232, 0.7596], ["Ge", 0.8463, 0.854, 0.7404], ["Sr", 0.965, 0.5935, 0.7831], ["O", 0.6189, 0.227, 0.8489], ["O", 0.1265, 0.7971, 0.6408], ["O", 0.6424, 0.5174, 0.9076], ["Sr", 0.5241, 0.8633, 0.5855], ["O", 0.9378, 0.5621, 0.8346], ["O", 0.43, 0.6553, 0.6161], ["O", 0.6493, 0.8461, 0.9685], ["O", 0.309, 0.7697, 0.6983], ["O", 0.3302, 0.3847, 0.9006], ["Sr", 0.3286, 0.7596, 0.6508], ["O", 0.4995, 0.6904, 0.9062], ["O", 0.5374, 0.3612, 0.7402], ["O", 0.5137, 0.7207, 0.7767], ["Sr", 0.7297, 0.7332, 0.9405], ["O", 0.477, 0.9978, 0.9706], ["Sr", 0.2788, 0.5249, 0.9404], ["O", 0.8, 0.9629, 0.7623], ["Sr", 0.2711, 0.5506, 0.8005], ["Sr", 0.1903, 0.4827, 0.5882], ["O", 0.9142, 0.6415, 0.6887], ["O", 0.6918, 0.7526, 0.7205], ["O", 0.4945, 0.0211, 0.5582], ["O", 0.4983, 0.5052, 0.9654], ["O", 0.3209, 0.8728, 0.9287], ["Sr", 0.4806, 0.2347, 0.6491], ["O", 0.4752, 0.0071, 0.6237], ["Sr", 0.8282, 0.2875, 0.8175], ["Ge", 0.6423, 0.0524, 0.6393], ["Ge", 0.6815, 0.155, 0.8737], ["O", 0.1304, 0.4652, 0.6633], ["O", 0.0519, 0.9295, 0.6023], ["O", 0.6261, 0.0311, 0.7962], ["Sr", 0.9963, 0.1057, 0.5842], ["O", 0.3699, 0.1093, 0.6877], ["O", 0.3388, 0.6742, 0.5583], ["Sr", 0.9777, 0.2016, 0.6488], ["Sr", 0.3361, 0.4542, 0.6439], ["O", 0.3118, 0.1416, 0.9679], ["O", 0.7088, 0.2269, 0.6536], ["Sr", 0.7146, 0.4391, 0.7067], ["O", 0.169, 0.8461, 0.5572], ["O", 0.0317, 0.3934, 0.7864], ["O", 0.1518, 0.2705, 0.6177], ["Sr", 0.4362, 0.6857, 0.7284], ["Sr", 0.5198, 0.0097, 0.7007], ["Ge", 0.2925, 0.8564, 0.9611], ["Sr", 0.7795, 0.2792, 0.5873], ["O", 0.0985, 0.5047, 0.9082], ["O", 0.5408, 0.9496, 0.7449], ["O", 0.698, 0.2396, 0.9032], ["O", 0.8385, 0.1678, 0.9663], ["O", 0.1978, 0.5517, 0.8457], ["Sr", 0.3449, 0.2984, 0.7116], ["Sr", 0.2987, 0.7452, 0.8917], ["O", 0.5057, 0.3242, 0.6014], ["O", 0.5699, 0.5864, 0.8615], ["O", 0.9786, 0.9513, 0.6577], ["O", 0.8198, 0.6589, 0.5578], ["Sr", 0.6223, 0.5439, 0.772], ["Sr", 0.0992, 0.3574, 0.8772], ["O", 0.8504, 0.6477, 0.9669], ["O", 0.8435, 0.3308, 0.7278], ["O", 0.0372, 0.5107, 0.9688], ["Ge", 0.6171, 0.9118, 0.7719], ["O", 0.8343, 0.1529, 0.557], ["Sr", 0.7359, 0.7304, 0.674], ["O", 0.6814, 0.83, 0.5584], ["Ge", 0.4924, 0.3317, 0.5688], ["O", 0.829, 0.6886, 0.6277], ["O", 0.168, 0.3236, 0.9678], ["O", 0.9751, 0.4613, 0.6095], ["Ge", 0.4999, 0.5373, 0.893], ["O", 0.8641, 0.7259, 0.7591], ["Sr", 0.9954, 0.2468, 0.7491], ["Sr", 0.997, 0.6666, 0.5851], ["O", 0.7222, 0.4073, 0.7902], ["O", 0.0018, 0.9844, 0.7246], ["Sr", 0.7208, 0.4753, 0.864], ["O", 0.8133, 0.9601, 0.9137], ["O", 0.5489, 0.9663, 0.8721], ["O", 0.6685, 0.3269, 0.9665], ["O", 0.7693, 0.0675, 0.6159], ["Ge", 0.1273, 0.6671, 0.8373], ["Sr", 0.0146, 0.1304, 0.9398], ["Sr", 0.121, 0.8902, 0.6922], ["O", 0.3359, 0.7097, 0.9701], ["Ge", 0.9985, 0.8517, 0.6327], ["O", 0.3374, 0.1799, 0.5559], ["Sr", 0.7079, 0.8671, 0.8753], ["Sr", 0.3059, 0.0115, 0.59], ["O", 0.973, 0.9619, 0.969], ["Sr", 0.9294, 0.5199, 0.6487], ["O", 0.1562, 0.3072, 0.5567], ["O", 0.8465, 0.1772, 0.861], ["O", 0.6031, 0.9225, 0.6633], ["O", 0.5208, 0.4505, 0.6743]]}, "definitions": "The barrier for holes is the channel's valence edge less the insulator's, and that for electrons is the insulator's conduction edge less the channel's. By our own rule, the glass's valence edge passes over one filled level for every 20 anions, which in oxides usually puts it 0.2 to 0.7 eV under the highest, and with nitrogen can put it further. Its conduction edge passes over up to as many empty levels that are spread over fewer than ten atoms.", "run_times": ["r²SCAN and HSE06 on the channel's crystal (8 atoms): 8 s on 16 vCPUs (Intel Xeon).", "melt, quench and vibrations of the glass with PET-MAD, 6 runs (99 atoms): 1,596 to 2,831 s each on 4 vCPUs (AMD EPYC, Intel Xeon).", "r²SCAN relaxation of the glass in the DFT code, 6 runs (99 atoms): 202 to 524 s each on 16 vCPUs (AMD EPYC, Intel Xeon).", "levels of the glass in the DFT code, once with HSE06 and twice with dielectric-dependent PBE0, 6 runs (99 atoms): 250 to 460 s each on 16 vCPUs (AMD EPYC, Intel Xeon).", "melt and quench of the insulator on the channel with PET-MAD, 10 runs (279 atoms): 861 to 2,237 s each on 16 vCPUs (AMD EPYC, Intel Xeon).", "r²SCAN relaxation of the stack in the DFT code, 10 runs (375 atoms): 296 to 822 s each on 16 vCPUs (AMD EPYC, Intel Xeon)."]}